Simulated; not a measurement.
{"formula": "V4MnRu", "space_group": "Cmmm", "property": "orbital make-up of the electronic states", "method": {"name": "r²SCAN, with Löwdin's projections of the states", "program": "our DFT code", "known_error": "In our tests on 61 crystals, our DFT code and VASP agreed within 0.05 eV on a centre and 1 point on a share nine times in ten, but another choice of orbitals often changes a share by 10 to 60% of itself, and typically moves a centre by 0.1 eV, or by 0.3 for an early metal's d and 0.7 for a metal's p."}, "notes": ["Our DFT code projects the states on free atoms' orbitals, made orthogonal by Löwdin's method, and our own script averages over energy, so counts and shares are approximate.", "A shell's centre is the mean energy of the middle 80% of its filled states, over all its element's atoms, and its marks are the means around their 10% and 90% points. Its count includes its share of the bonds, so a formally empty shell has one too.", "Energies are from the Fermi level, and states are counted down to −12 eV, or −17 for V 3d. A shell may have gaps between its marks, so its centre is a mean and needn't be a level. Weight in a distant band can pull a mark far out, and the centre too.", "Densities of states are of both spins, and are converged to about 5%, except beside narrow peaks and in dips. Those at the Fermi level are averaged over about 0.1 eV, so beside a steep edge they take in its tail.", "The rest of the states lies in shells that aren't named, such as most elements' outer s, or in no orbital, as between the atoms. Most metals' empty p shells aren't projected on, so their neighbours' counts and shares take in part of that weight.", "The remaining notes are on the crystal's structure and ground state.", "r²SCAN can give a metal moments that are too large, or that the real one lacks, and can choose the wrong order."], "structure": {"cell": {"a": 4.173, "b": 8.96, "c": 4.163}, "sites": [["V", "4i", 0, 0.3331, 0], ["V", "4j", 0, 0.1646, 0.5], ["Mn", "2a", 0, 0, 0], ["Ru", "2c", 0.5, 0, 0.5]], "relaxed_in": "r²SCAN", "starting_structure": "a calculated one from the Alexandria database"}, "values": {"filled_shells": {"V 3d": {"electrons_per_atom": 3.9, "centre_eV": -1.95, "lower_mark_eV": -4.0, "upper_mark_eV": -0.6}, "Mn 3d": {"electrons_per_atom": 5.9, "centre_eV": -2.2, "lower_mark_eV": -3.8, "upper_mark_eV": -0.8}, "Ru 4d": {"electrons_per_atom": 7.3, "centre_eV": -3.49, "lower_mark_eV": -4.6, "upper_mark_eV": -1.7}}, "states_at_the_fermi_level_per_eV_per_atom": 0.61, "mean_states_per_eV_per_atom_in_ranges_from_the_fermi_level": {"−1.5 to 0 eV": 1.11, "−0.3 to 0 eV": 0.53, "0 to 0.3 eV": 0.67, "0 to 1.5 eV": 1.13}, "shares_at_the_fermi_level_percent": {"V 3d": 72, "Mn 3d": 10, "Ru 4d": 6, "the rest": 12}, "states_at_the_fermi_level_per_eV_per_atom_of_its_element": {"V 3d": 0.66, "Mn 3d": 0.35, "Ru 4d": 0.24}}, "ground_state": {"method": "r²SCAN", "program": "our DFT code", "energy_above_hull_meV_per_atom": 42, "magnetic_order": "antiferromagnetic"}, "notes_on_the_results": {"notes": ["Within 1.5 eV of the Fermi level the density of states, per eV and atom and averaged over about 0.1 eV, is highest (1.85) at +1.10 eV. Within 1.5 eV of the Fermi level it is lowest (0.45) at +0.35 eV."]}, "run_times": {"this_property": ["Our DFT code, r²SCAN single point with density of states (12 atoms, 324 k-points, 2,048-point k-mesh for the density of states, spin-polarised): 45 s on 16 vCPUs (AMD EPYC)."]}}